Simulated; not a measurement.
{"formula": "Ca6Al2Bi", "space_group": "Immm", "property": "Bader charges", "method": {"name": "r²SCAN, with Bader's analysis of the density", "program": "our DFT code", "known_error": "In our tests on over 100 crystals, our DFT code's and VASP's mean charges of an element differed by 0.01 e in the median, and by about 0.3 e at most, in perchlorates, where our DFT code's match a calculation with all the electrons."}, "notes": ["Sites are numbered by element in the order of the structure's list, and are given only where an element's atoms differ by 0.05 e or more.", "A Bader charge is not an oxidation state: in a salt it's usually smaller, and in an alloy it also counts how the atoms share the space.", "Our own script averages the atoms' charges, and gives any maximum of the density on a bond between two like atoms of a non-metal or metalloid to those atoms.", "Electrons between the atoms, as in an electride, count as an atom's unless the density has a maximum there.", "The values leave out spin–orbit coupling."], "caution": "The crystal's structure or ground state is in some doubt; see the notes after the results.", "structure": {"cell": {"a": 10.124, "b": 10.228, "c": 11.329}, "sites": [["Ca", "8l", 0, 0.2895, 0.2413], ["Ca", "8m", 0.2031, 0, 0.1737], ["Ca", "8n", 0.2713, 0.3152, 0], ["Al", "4g", 0, 0.1364, 0], ["Al", "4i", 0, 0, 0.3868], ["Bi", "2b", 0, 0.5, 0.5], ["Bi", "2d", 0.5, 0, 0.5]], "relaxed_in": "r²SCAN", "starting_structure": "a calculated one from the Alexandria database"}, "values": {"mean_charges_e": {"Ca": 1.14, "Al": -2.15, "Bi": -2.2}, "charges_of_unlike_sites_e": {"Ca1": 0.92, "Ca2": 1.21, "Ca3": 1.27, "Al1": -2.2, "Al2": -2.11, "Bi1": -2.34, "Bi2": -2.07}, "mean_basin_volumes_Å3": {"Ca": 20.6, "Al": 49.1, "Bi": 65.5}, "electrons_outside_the_atoms_per_formula_unit": 0.31}, "ground_state": {"method": "r²SCAN", "program": "our DFT code", "energy_above_hull_meV_per_atom": 77, "magnetic_order": "none", "kind_of_order_is_decided_in_this_method": false}, "notes_on_the_results": {"notes": ["The density has maxima away from the nuclei, whose 0.31 electrons per formula unit belong to no atom.", "The basins leave out 2% of the cell, where the density is under 0.001 electrons per bohr³ or belongs to no atom.", "The remaining notes are on the crystal's structure and ground state.", "The magnetic order is undecided, since the lowest states are too close to rank with confidence."]}, "run_times": {"this_property": ["Our DFT code, r²SCAN single point with Bader charges (18 atoms, 192 k-points): 19 s on 16 vCPUs (AMD EPYC)."]}}